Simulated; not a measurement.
{"material": "amorphous Hf₇₀Ta₃₀ oxide", "family": "amorphous high-κ oxides", "design": {"base": "Hf", "second": "Ta", "second_percent": 30, "third": null, "third_percent": 0, "fourth": null, "fourth_percent": 0, "nitrogen": 0}, "nominal_atomic_percent": {"Hf": 22.22, "O": 68.25, "Ta": 9.52}, "method": "One cell of this glass, which learned potentials quenched from the melt and DFT then relaxed. One cell's values scatter about the glass's. Springs kept the hot anions from pairing. So fast a quench leaves more disorder than a real glass has, and the composition may really crystallise or unmix. VASP then calculated the cells in r²SCAN+rVV10 at one k-point, without spin. A learned potential proposes how the ions follow a strain or a field, and directions in which it slides are pinned. That can leave one cell's modulus a fifth too high. The moduli are Voigt's averages, an upper bound. Neighbours are counted within 1.32 times the cation's usual distance to its three nearest anions, and their means are over the cations. The mean bond length averages each kind of bond's median. The formation energy is from the elements' crystals and molecules, with no correction. The electrons' responses are plain r²SCAN's. The spectrum is of independent electrons on a finer mesh, with the empty bands raised by HSE06's shift. Tauc's line is fitted where α is 30,000 to 200,000 per cm, and no gap is given where it ends well below the cells' lowest transitions. The index is at 633 nm, from ε∞ in a finite field, with that spectrum's dispersion.", "check_against_measurements": {"summary": "Against measurements on dense films and bulk glasses of oxides and oxynitrides, this method's mean error, and its root-mean-square error in a change, were: density 1% low and 5% (45 cases); Young's modulus 18% low and 21% (29 cases); index 1% high and 3% (34 cases); dielectric constant κ 3% low and 37% (76 cases); Tauc gap 13% low and 23% (31 cases, and 1 with no value). Over amorphous materials of all sorts, they were 1% high and 2% for 50 bond lengths, and 1% high and 13% for 53 coordination numbers. No formation energy or thermal conductivity was compared.", "properties": {"density": {"bar": "met", "least_change_taken_as_resolved": "12%"}, "Young's modulus": {"bar": "missed, with an error in a change of 21% (23% among films), against a bar of 11% and 64% for predicting no change", "least_change_taken_as_resolved": "26%"}, "refractive index": {"bar": "missed, with an error in a change of 4.1% among films, against a bar of 3.5% and 19% for predicting no change", "least_change_taken_as_resolved": "7%"}, "dielectric constant κ": {"bar": "missed, with an error in a change of 37% (45% among films), against a bar of 15% and 90% for predicting no change", "least_change_taken_as_resolved": "57%"}, "Tauc gap": {"bar": "missed, with an error in a change of 23%, against a bar of 9% and 39% for predicting no change", "least_change_taken_as_resolved": "26%"}, "mean bond length": {"bar": "missed, with an error in a change of 2.7% among films, against a bar of 2% and 22% for predicting no change", "least_change_taken_as_resolved": "4%"}, "mean coordination number": {"bar": "missed, with an error in a change of 13% (15% among films), against a bar of 10% and 69% for predicting no change", "least_change_taken_as_resolved": "17%"}}}, "atoms_in_the_cell": {"Hf": 22, "O": 69, "Ta": 10}, "density_g_per_cm3": 8.865, "youngs_modulus_gpa": 137.448, "mean_coordination": 6.344, "mean_bond_length_angstrom": 2.069, "formation_energy_ev_per_atom": -3.494, "static_dielectric_constant": 20.026, "refractive_index": 2.109, "tauc_gap_ev": 4.882, "bulk_modulus_gpa": 126.118, "shear_modulus_gpa": 52.128, "electronic_dielectric_constant": 4.297, "hse06_gap_between_levels_at_gamma_ev": 4.638, "failures": [], "structure_from_the_learned_potential": {"cubic_cell_side_angstrom": 10.902, "positions_angstrom": {"Hf": [[9.842, 9.677, 3.227], [5.798, 5.63, 10.356], [3.737, 1.255, 8.615], [7.359, 3.222, 1.626], [8.81, 9.192, 6.808], [5.86, 8.757, 8.963], [1.514, 3.719, 9.042], [3.482, 3.82, 0.754], [3.079, 9.102, 7.288], [6.237, 0.241, 6.497], [0.37, 3.863, 4.13], [9.534, 3.325, 7.584], [10.839, 6.208, 8.04], [8.393, 5.579, 5.723], [3.396, 4.698, 4.698], [8.858, 1.865, 4.743], [4.305, 6.999, 2.517], [1.158, 1.003, 2.282], [6.726, 9.838, 3.485], [2.497, 7.226, 10.004], [0.175, 9.532, 9.155], [1.431, 8.601, 1.608]], "O": [[1.542, 4.173, 0.231], [8.145, 8.793, 2.388], [6.071, 7.806, 3.537], [0.695, 10.545, 4.057], [8.419, 0.125, 3.612], [2.483, 8.049, 3.39], [2.308, 2.302, 7.546], [1.68, 8.46, 5.717], [6.645, 7.064, 9.312], [0.76, 6.747, 0.387], [7.626, 3.244, 6.388], [4.635, 10.456, 7.731], [5.824, 0.687, 4.487], [6.04, 4.459, 8.63], [0.322, 1.708, 0.632], [0.116, 4.742, 2.415], [7.83, 1.255, 0.535], [4.905, 3.346, 4.271], [4.04, 4.421, 6.568], [3.655, 5.113, 2.471], [9.587, 3.984, 5.175], [10.481, 4.77, 9.623], [5.284, 1.976, 7.299], [3.301, 2.885, 9.795], [10.508, 1.931, 6.206], [1.846, 5.705, 8.786], [2.023, 10.818, 8.632], [5.661, 3.897, 0.501], [1.461, 9.043, 10.57], [8.546, 2.474, 9.082], [1.483, 5.705, 4.591], [9.172, 3.494, 0.703], [10.569, 10.424, 7.378], [3.868, 5.654, 10.451], [3.223, 7.725, 1.012], [5.95, 6.845, 1.189], [6.341, 5.511, 5.808], [9.843, 8.837, 5.09], [6.641, 9.361, 5.445], [3.201, 0.78, 4.128], [0.092, 2.112, 8.829], [7.736, 2.703, 3.459], [3.846, 8.51, 9.246], [8.62, 6.5, 3.919], [7.686, 7.452, 6.367], [3.082, 2.231, 1.989], [7.128, 5.004, 2.447], [9.022, 6.306, 0.971], [4.856, 7.802, 7.15], [0.018, 10.211, 1.643], [6.634, 9.613, 10.591], [2.139, 3.181, 4.505], [4.295, 6.554, 4.639], [4.079, 9.236, 5.271], [9.756, 10.781, 10.02], [9.76, 8.142, 8.356], [0.446, 4.307, 7.309], [5.767, 1.811, 1.9], [10.407, 6.553, 6.052], [10.631, 2.029, 3.459], [8.952, 5.272, 7.655], [2.489, 10.27, 2.259], [2.213, 10.783, 6.184], [10.882, 7.842, 2.929], [4.859, 0.801, 10.248], [1.463, 8.034, 8.22], [8.193, 0.507, 6.189], [7.174, 9.848, 7.88], [5.444, 10.227, 2.04]], "Ta": [[0.571, 7.379, 4.718], [7.744, 6.75, 2.276], [0.957, 0.959, 7.112], [9.598, 1.689, 10.463], [10.605, 5.157, 0.641], [2.552, 9.881, 4.291], [5.786, 7.479, 5.577], [5.807, 3.876, 6.955], [6.15, 0.271, 0.525], [4.591, 1.782, 3.394]]}}, "structure_relaxed_by_dft": {"cubic_cell_side_angstrom": 10.861, "positions_angstrom": {"Hf": [[9.481, 8.988, 3.198], [5.638, 5.658, 10.067], [3.617, 1.227, 8.498], [7.44, 3.404, 1.494], [8.752, 9.104, 6.665], [5.97, 8.83, 9.025], [1.347, 3.672, 8.932], [3.189, 3.572, 0.813], [3.191, 9.118, 7.483], [6.823, 0.797, 7.266], [0.139, 3.755, 4.313], [9.267, 3.207, 7.386], [10.704, 6.194, 7.998], [8.49, 5.788, 5.521], [3.236, 4.531, 4.676], [8.561, 1.6, 4.63], [4.201, 6.803, 2.55], [0.866, 0.946, 2.357], [6.552, 9.728, 3.588], [2.468, 7.102, 10.037], [0.389, 9.609, 8.944], [1.444, 8.501, 1.686]], "O": [[1.266, 3.997, 0.161], [7.764, 8.753, 2.13], [5.982, 7.606, 3.435], [1.136, 0.204, 4.415], [8.458, 10.669, 3.634], [2.521, 7.995, 3.464], [1.984, 2.137, 7.568], [2.119, 8.602, 5.713], [6.775, 7.155, 9.495], [0.98, 6.579, 0.702], [7.411, 2.699, 6.279], [4.945, 10.485, 7.967], [6.305, 0.716, 4.859], [5.914, 4.699, 8.283], [10.781, 1.348, 0.651], [10.803, 4.621, 2.562], [7.616, 1.43, 0.45], [4.984, 3.36, 4.604], [3.845, 4.473, 6.581], [3.523, 4.884, 2.527], [9.127, 3.958, 4.991], [10.233, 5.27, 9.677], [5.144, 2.112, 7.385], [3.114, 2.894, 9.691], [10.337, 2.066, 5.959], [1.735, 5.642, 8.754], [2.346, 10.502, 8.768], [6.368, 4.106, 0.039], [1.259, 8.855, 10.577], [8.041, 1.838, 8.6], [1.47, 5.588, 4.634], [9.205, 3.487, 0.562], [0.247, 10.645, 7.146], [3.7, 5.458, 10.588], [3.286, 7.773, 1.061], [5.809, 6.588, 1.189], [6.436, 5.44, 5.613], [10.216, 8.861, 5.103], [7.041, 9.058, 5.355], [3.738, 0.903, 3.98], [10.436, 2.563, 9.024], [7.29, 2.266, 3.188], [4.024, 8.145, 9.261], [8.539, 7.023, 3.849], [7.646, 7.314, 6.582], [2.291, 2.256, 1.93], [7.3, 4.946, 2.751], [8.993, 6.356, 1.057], [4.911, 7.976, 6.97], [10.771, 9.908, 2.024], [6.266, 9.816, 10.729], [1.893, 2.934, 4.877], [4.241, 6.378, 4.656], [4.654, 9.273, 4.558], [9.718, 10.691, 9.698], [9.917, 8.217, 8.124], [0.268, 4.248, 7.224], [5.211, 2.465, 1.685], [10.428, 6.526, 5.931], [10.292, 2.019, 3.412], [8.8, 5.129, 7.454], [2.406, 10.262, 2.376], [2.911, 0.004, 6.231], [0.145, 7.545, 3.04], [4.554, 1.018, 10.283], [1.602, 7.988, 8.191], [8.491, 0.261, 6.209], [7.435, 9.829, 8.049], [5.502, 0.02, 2.324]], "Ta": [[0.882, 7.441, 4.787], [7.516, 6.724, 2.144], [1.159, 1.07, 6.164], [9.387, 1.565, 10.301], [10.564, 5.132, 0.728], [2.94, 10.003, 4.267], [5.846, 7.394, 5.494], [5.622, 3.895, 6.69], [5.887, 0.614, 0.568], [5.306, 1.819, 3.588]]}}, "run_times": ["melt and quench on the learned potential PET-MAD-S 1.6, 6 runs (101 to 104 atoms): 3,814 to 5,096 s each on 4 vCPUs (Intel Xeon).", "r²SCAN+rVV10 relaxation in VASP, 6 runs (101 to 104 atoms): 381 to 1,982 s each on 16 vCPUs (AMD EPYC, Intel Xeon).", "r²SCAN response to a field in VASP, 4 runs (101 to 104 atoms): 1,697 to 2,745 s each on 16 vCPUs (AMD EPYC, Intel Xeon).", "r²SCAN+rVV10 force constants in VASP, 4 runs (101 to 104 atoms): 551 to 959 s each on 16 vCPUs (AMD EPYC, Intel Xeon).", "r²SCAN+rVV10 elastic constants in VASP, 5 runs (101 to 104 atoms): 888 to 1,680 s each on 16 vCPUs (AMD EPYC, Intel Xeon).", "HSE06 levels in VASP, 4 runs (101 to 104 atoms): 226 to 533 s each on 16 vCPUs (AMD EPYC, Intel Xeon).", "r²SCAN optical spectrum in VASP, 4 runs (101 to 104 atoms): 564 to 952 s each on 16 vCPUs (AMD EPYC, Intel Xeon).", "r²SCAN+rVV10 elastic constants in VASP, with no result: 969 s on 16 vCPUs (Intel Xeon)."]}